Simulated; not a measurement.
{"formula": "YPd3Au4", "space_group": "I4/mmm", "property": "Bader charges", "method": {"name": "r²SCAN, with Bader's analysis of the density", "program": "our DFT code", "known_error": "In our tests on over 100 crystals, our DFT code's and VASP's mean charges of an element differed by 0.01 e in the median, and by about 0.3 e at most, in perchlorates, where our DFT code's match a calculation with all the electrons."}, "notes": ["Sites are numbered by element in the order of the structure's list, and are given only where an element's atoms differ by 0.05 e or more.", "A Bader charge is not an oxidation state: in a salt it's usually smaller, and in an alloy it also counts how the atoms share the space.", "Our own script averages the atoms' charges, and gives any maximum of the density on a bond between two like atoms of a non-metal or metalloid to those atoms.", "Electrons between the atoms, as in an electride, count as an atom's unless the density has a maximum there.", "The values leave out spin–orbit coupling."], "values": {"mean_charges_e": {"Y": 1.84, "Pd": -0.12, "Au": -0.37}, "charges_of_unlike_sites_e": {"Pd1": -0.39, "Pd2": 0.02}, "mean_basin_volumes_Å3": {"Y": 13.1, "Pd": 16.5, "Au": 19.3}}, "structure": {"cell": {"a": 4.137, "c": 16.309}, "sites": [["Y", "2a", 0, 0, 0], ["Pd", "2b", 0, 0, 0.5], ["Pd", "4e", 0, 0, 0.2532], ["Au", "8g", 0, 0.5, 0.1309]], "relaxed_in": "r²SCAN", "starting_structure": "a calculated one from the Alexandria database"}, "ground_state": {"method": "r²SCAN", "program": "our DFT code", "energy_above_hull_meV_per_atom": 52, "magnetic_order": "none"}, "notes_on_the_results": {"notes": ["The remaining notes are on the crystal's structure and ground state.", "Another structure of this formula, one from Alexandria in space group Immm, lies 34 meV per atom below the crystal."]}, "run_times": {"this_property": ["Our DFT code, r²SCAN single point with Bader charges (8 atoms, 675 k-points): 48 s on 4 vCPUs (Intel Xeon)."]}}